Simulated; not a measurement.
{"formula": "Cu3Bi", "space_group": "Pm-3m", "property": "band gap", "method": {"name": "HSE06, without phonons or spin–orbit coupling, but for the values that name the coupling", "program": "dft", "known_error": "In our tests HSE06 closed several narrow gaps, of up to 0.3 eV, and an optical one of 0.75 eV. A zero can also be false where the real crystal has a lower symmetry."}, "caution": "The crystal's structure or ground state is in some doubt; see the notes after the results.", "values": {"band_gap_eV": 0.0, "band_gap_with_spin_orbit_eV": 0.0}, "structure": {"cell": {"a": 3.968}, "sites": [["Cu", "3c", 0, 0.5, 0.5], ["Bi", "1a", 0, 0, 0]], "relaxed_in": "r²SCAN", "starting_structure": "a guess, made by putting other elements into a known structure and scaling its cell"}, "ground_state": {"method": "r²SCAN", "program": "dft", "energy_above_hull_meV_per_atom": 296, "band_gap_eV": 0.0, "band_gap_with_spin_orbit_eV": 0.0, "magnetic_order": "none"}, "notes_on_the_results": {"notes": ["When HSE06 is made self-consistent with spin–orbit coupling, there is still no gap.", "The remaining notes are on the crystal's structure and ground state.", "Another structure of this formula, one built by analogy with a form of Cu₃P, in space group P-3m1, lies 182 meV per atom below the crystal."]}, "run_times": {"this_property": ["HSE06 single point with band energies (4 atoms, 256 k-points, bands at 6 k-points): 8 s on 16 vCPUs (AMD EPYC).", "r²SCAN+SOC single point with band energies (4 atoms, 500 k-points, with a search for the band edges over many further k-points): 13 s on 4 vCPUs (AMD EPYC).", "HSE06+SOC single point with band energies (4 atoms, 256 k-points, bands at 5 k-points): 57 s on 16 vCPUs (AMD EPYC).", "Together these used 18 vCPU-minutes."]}}